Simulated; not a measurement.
{"formula": "InCrTeO6", "space_group": "P-31c", "property": "altermagnetism and spin splitting", "method": {"name": "r²SCAN+U (U = 1 eV on Cr)", "program": "dft", "known_error": "Its classing of a given order agreed with a second analysis for all 137 antiferromagnets in our tests, so it is as sure as the calculated order and structure."}, "notes": ["These values belong to the calculated collinear order, which may well not be the real one, and another order would have others.", "The values leave out spin–orbit coupling.", "The remaining notes are on the crystal's structure and ground state.", "In our tests on oxides, the gap in r²SCAN with a U missed measured ones by 0.5 eV on average, and was about as often too wide as too narrow.", "r²SCAN+U can choose the wrong magnetic order, or give one to a crystal that really has none."], "structure": {"cell": {"a": 5.097, "c": 9.161}, "sites": [["In", "2b", 0, 0, 0], ["Cr", "2c", "1/3", "2/3", 0.25], ["Te", "2d", "2/3", "1/3", 0.25], ["O", "12i", 0.0077, 0.3594, 0.6351]], "relaxed_in": "r²SCAN+U (U = 1 eV on Cr)", "starting_structure": "a calculated one from the Open Quantum Materials Database"}, "values": {"is_altermagnet": false, "largest_spin_moment_within_a_sphere_μB": 2.41}, "ground_state": {"method": "r²SCAN+U", "program": "dft", "energy_above_hull_meV_per_atom": 13, "magnetic_order": "antiferromagnetic"}, "notes_on_the_results": {"notes": ["In the calculated order, spins are opposed in 2/3 of the Cr–Cr pairs at 5.10 Å and in 1/3 at 5.44 Å. The real crystal's pattern can be another.", "It isn't an altermagnet, since a translation takes one spin's atoms to the other's, which makes the two spins' bands the same at every k-point. None of the orders that were searched is one."]}}